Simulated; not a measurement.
{"formula": "Cu2RuCl6", "space_group": "R-3", "property": "electric field gradients and quadrupole couplings", "method": {"name": "r²SCAN+rVV10", "program": "dft", "known_error": "In our tests on 74 crystals, none a known magnet or with a U, 83 quadrupole couplings lay typically 10% from the measured ones, but small ones can be far off, and in four salts with nearly degenerate d orbitals Fe's Mössbauer splittings were mostly 1.6 to 3 times too large."}, "notes": ["The gradients are for atoms at rest. Vzz is the tensor's principal value of largest size. A coupling is the size of eQVzz/h, for the isotope's tabulated quadrupole moment Q (Stone, IAEA, INDC(NDS)-0833, 2021).", "The gradients are those of the magnetic state, whose order, uneven filling of the orbitals or slight distortion can give a site a gradient or an asymmetry that the structure's symmetry forbids. Where it makes a site's atoms differ, the largest is given. An NQR line leaves out the hyperfine field of that order, which would split it.", "The remaining notes are on the crystal's structure and ground state.", "r²SCAN binds monovalent Cu in halides too weakly against divalent Cu and the metal, by 0.3 to 0.5 eV for each Cu atom in our tests against measurement. So it makes the real CuCl, CuBr and CuI unstable, and halides with less Cu too stable.", "Without a U, r²SCAN+rVV10 can turn an insulating oxide or halide with moments into a metal.", "r²SCAN+rVV10 can give a metal moments that are too large, or that the real one lacks, and can choose the wrong order."], "caution": "Some of these results are doubtful; see the notes after them.", "structure": {"cell": {"a": 6.137, "c": 17.032}, "sites": [["Cu", "6c", 0, 0, 0.2534], ["Ru", "3a", 0, 0, 0], ["Cl", "18f", -0.0188, 0.3002, 0.9194]], "relaxed_in": "r²SCAN+rVV10", "starting_structure": "a calculated one, made by putting other elements into a structure from the Materials Project or the Crystallography Open Database and relaxing it with the learned potential PET-OMat"}, "values": {"sites": {"Cu": {"Vzz_1e21_V_per_m2": 3.65, "asymmetry": 0.0, "Vzz_axis": "along c", "isotope": "63Cu", "quadrupole_coupling_size_MHz": 19.4, "highest_NQR_line_MHz": 9.7}, "Ru": {"Vzz_1e21_V_per_m2": 4.9, "asymmetry": 0.0, "isotope": "101Ru", "quadrupole_coupling_size_MHz": 54.5, "highest_NQR_line_MHz": 16.3}, "Cl": {"Vzz_1e21_V_per_m2": 13.8, "asymmetry": 0.71, "isotope": "35Cl", "quadrupole_coupling_size_MHz": 27.2, "highest_NQR_line_MHz": 14.7}}}, "ground_state": {"method": "r²SCAN+rVV10", "program": "dft", "energy_above_hull_meV_per_atom": 16, "magnetic_order": "ferromagnetic"}, "notes_on_the_results": {"notes": ["By Löwdin's projections, Cu's d orbitals hold 9.69 electrons, and dxy + dx²−y² − (dxz + dyz)/2 − dz² is −0.17, with z along the axis of Vzz. These counts move charge from anions to cations, so they compare only between sites with like neighbours, and to about 0.03 electron. A positive imbalance makes Vzz more positive, but uneven p orbitals, which aren't counted, often outweigh it.", "At Ru and Cl, a coarser mesh of k-points may change the gradient by up to a quarter, or by 0.04 × 10²¹ V/m² where it is small.", "The remaining notes are on the crystal's structure and ground state.", "The Ru ions lie on a symmetry axis and, by a rough count from the net moment, may have their d level partly filled. Uniform strains that split it led to no clearly lower state, but no run started from a Jahn–Teller distortion that alternates from ion to ion. So r²SCAN+rVV10 could have missed a gap that needs such a distortion, or an order of the orbitals or charges.", "The ground state leaves out spin–orbit coupling, which is strong on Ru, and can change or remove the moments, and with them the order and any gap."]}, "run_times": {"this_property": ["r²SCAN+rVV10 single point with electric field gradients, 2 runs (9 atoms, spin-polarised): 71 s (2,560 k-points) and 76 s (11×11×11 k-mesh) on 16 vCPUs.", "r²SCAN+rVV10 single point (9 atoms, 8×8×8 k-mesh, spin-polarised): 21 s on 16 vCPUs (AMD EPYC).", "Together these used 45 vCPU-minutes."]}}